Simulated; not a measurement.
{"formula": "Cu2CdGeSe4", "space_group": "I-42m", "property": "point defect", "of": {"defect": "Al on Ge's site"}, "method": {"name": "r²SCAN supercell at one k-point, searched from several starting structures in PBEsol, corrected for its size, and set against HSE06's band edges", "program": "VASP 6.6.1, with our DFT code for the band edges and the permittivity, and pydefect 0.10.1 for the correction", "known_error": "Twenty-four acceptors' levels were 0.26 eV from measured ones on average, and mostly too deep; formation energies were 0.5 eV off for Schottky and Frenkel pairs, nearly all in halides, and a like calculation of neutral oxygen vacancies was 0.8 eV off."}, "notes": ["Charges from +1 to −1 were calculated, in a supercell of 48 atoms whose images lie 10.7 Å apart. There, at one mean-value k-point, away from Γ, VASP relaxed eight defect structures with PBEsol, and then, with r²SCAN, the best at each charge that the defect held. A relaxation stops, often at its first step in the second functional, once it is predicted to gain under 4 meV more in the first or 8 meV in the second, and that gain is counted. One that runs out of steps may have up to 50 meV left. The size correction (after Kumagai and Oba) uses a static permittivity of 13.2 to 13.5 by axis, from our DFT code's perturbation theory with r²SCAN. That functional gives this crystal a direct gap of only 0.16 eV, so the permittivity is a rough one, from a coarse k-mesh that avoids the points of high symmetry.", "Only the nearest neighbours are listed, so longer bonds may be left out.", "The remaining notes are on the crystal's structure and ground state.", "r²SCAN puts Cu's and Ag's filled d levels too high, so such a compound's gap is typically 0.6 to 1.1 eV too narrow, and can close."], "values": {"host_band_gap_eV": 0.85, "stable_charges": [0, -1], "transition_levels": [{"charges": "0/-1", "above_valence_band_eV": 0.05, "below_conduction_band_eV": 0.8, "kind": "shallow acceptor"}], "formation_energy_with_fermi_level_at_valence_band_top_eV": {"0": 0.86, "-1": 0.92}, "formation_energy_with_fermi_level_in_mid_gap_eV": 0.49, "growth_for_these_energies": {"favours_the_defect": "most", "chemical_potentials_from_elements_at_0_K_eV": {"Al": -1.94, "Ge": 0.0}, "in_equilibrium_with": ["elemental Ge", "solid CdSe from the Materials Project", "solid GeSe₂ from the Materials Project", "solid CdAl₂Se₄ from the Materials Project"]}}, "structure": {"cell": {"a": 5.773, "c": 11.081}, "sites": [["Cu", "4d", 0, 0.5, 0.25], ["Cd", "2a", 0, 0, 0], ["Ge", "2b", 0, 0, 0.5], ["Se", "8i", 0.2307, 0.2307, 0.3648]], "relaxed_in": "r²SCAN", "starting_structure": "a calculated one from the Materials Project"}, "ground_state": {"method": "r²SCAN", "program": "our DFT code", "energy_above_hull_meV_per_atom": 3, "magnetic_order": "none"}, "notes_on_the_results": {"notes": ["Aligned by the mean electrostatic potential, HSE06's valence-band top lies 0.52 eV below r²SCAN's, and its conduction-band bottom 0.16 eV above r²SCAN's, whose gap is 0.16 eV with the supercell's settings. Unless it is said below, a deep level stays put while those edges move, so its depth changes by that edge's shift.", "The level (0/−1) is shallow: no deeper state of its hole was found by a search that began in PBEsol, and a hydrogen-like model with a calculated band mass of 0.65 free-electron masses binds it by roughly 0.05 eV.", "At a charge of −1, it has 4 Se at 2.38 Å, where Ge had 4 Se at 2.41 Å.", "These energies put the crystal 3 meV per atom above its competing phases of other formulas, which is within the functional's error, so it is taken as level with them, which narrows the chemical potentials' range or fixes them.", "The remaining notes are on the crystal's structure and ground state.", "An estimate puts this formula's other structure higher. It rests on a stored DFT result in our DFT code's r²SCAN+rVV10, shifted by a fit to the scale of our DFT code's r²SCAN. Only the shift depends on a structure that a learned potential relaxed."]}, "run_times": {"this_property": ["Our DFT code, r²SCAN single point (8 atoms, 75 k-points): 8 s on 4 vCPUs (AMD EPYC).", "Our DFT code, HSE06 single point with band energies, 2 runs (8 atoms, 75 k-points): 41 s (bands at 1 k-point) and 57 s (bands at 3 k-points) on 16 vCPUs (AMD EPYC).", "Our DFT code, HSE06 single point (8 atoms, 75 k-points): 34 s on 16 vCPUs (AMD EPYC).", "Our DFT code, r²SCAN single point with band energies (8 atoms, 5×5×5 k-mesh, bands at 4 k-points): 15 s on 4 vCPUs (AMD EPYC).", "Our DFT code, r²SCAN DFPT permittivity and Born charges with their ground state (8 atoms, 75 k-points): 18 min on 4 vCPUs (AMD EPYC).", "Our DFT code, r²SCAN DFPT Γ-point phonons with their ground state (8 atoms, 75 k-points): 13 min on 16 vCPUs (AMD EPYC).", "pydefect, finite-size charge corrections, 7 runs: 2 to 3 s each on 4 vCPUs (AMD EPYC), summing to 16 s.", "Its runs, timed or not, include those on the perfect crystal, and any on an element, but not those behind its hull of competing phases."]}}